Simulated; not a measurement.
{"formula": "CdZn4Se5", "space_group": "I-4m2", "property": "electronic permittivity and Born charges", "method": {"name": "HSE06 perturbation theory, with the ions held, on the structure from r²SCAN", "program": "dft", "known_error": "In our tests of HSE06 on 19 crystals without moments, the electronic permittivity was typically 2% from the measured one, and at worst 35% too low."}, "notes": ["Those differ slightly, which adds to the error of any difference between the runs, and can by itself fail a check.", "The indices and the reflectance, at normal incidence, hold well below the gap and above the vibrations, and the polarisability is by Clausius and Mossotti's relation. A single permittivity is a mean over directions, and the single index and the reflectance follow from the mean electronic permittivity. The principal indices are listed lowest first, and the birefringence is their spread.", "Tensors have x along a and y in the plane of a and b, and a Born tensor is that of the atom at its site's listed position, with a row for each direction of the field. An element's sites are numbered in the structure's order.", "The structure's stability wasn't tested in HSE06.", "The remaining notes are on the crystal's structure and ground state.", "The gap in r²SCAN is typically 20 to 30% too narrow, by our tests."], "caution": "Some of these results are doubtful; see the notes after them.", "values": {"electronic_permittivity": 6.09, "refractive_index": 2.47, "principal_refractive_indices": [2.464, 2.464, 2.473], "birefringence": 0.01, "reflectance_below_the_gap": 0.179, "electronic_polarisability_Å3_per_formula_unit": 35.8, "electronic_permittivity_tensor": [[6.07, 0, 0], [0, 6.07, 0], [0, 0, 6.12]], "born_charges_e": [{"site": "Cd", "mean": 2.18, "tensor": [[2.07, 0, 0], [0, 2.07, 0], [0, 0, 2.39]]}, {"site": "Zn1", "mean": 2.08, "tensor": [[2.1, 0, 0], [0, 2.1, 0], [0, 0, 2.05]]}, {"site": "Zn2", "mean": 2.08, "tensor": [[2.08, 0, 0], [0, 2.14, 0], [0, 0, 2.01]]}, {"site": "Se1", "mean": -2.09, "tensor": [[-2.11, 0, 0], [0, -2.11, 0], [0, 0, -2.05]]}, {"site": "Se2", "mean": -2.11, "tensor": [[-2.17, 0, 0], [0, -1.97, 0], [0, 0, -2.19]]}, {"site": "Se3", "mean": -2.09, "tensor": [[-2.11, 0, 0], [0, -2.13, 0], [0, 0, -2.04]]}]}, "structure": {"cell": {"a": 4.057, "c": 28.986}, "sites": [["Cd", "2a", 0, 0, 0], ["Zn", "4e", 0, 0, 0.2019], ["Zn", "4e", 0, 0, 0.3944], ["Se", "2c", 0, 0.5, 0.25], ["Se", "4f", 0, 0.5, 0.0578], ["Se", "4f", 0, 0.5, 0.6537]], "relaxed_in": "r²SCAN", "starting_structure": "a calculated one from the Materials Project"}, "ground_state": {"method": "r²SCAN", "program": "dft", "energy_above_hull_meV_per_atom": 9, "magnetic_order": "none"}, "notes_on_the_results": {"notes": ["The field's k-mesh was a little too coarse. So HSE06's response is corrected by two thirds of the change that r²SCAN shows from that mesh to a converged one, since HSE06's electronic permittivity changed by about that share in our tests. Uncorrected, the mean electronic permittivity is 6.02.", "The remaining notes are on the crystal's structure and ground state.", "Learned potentials relaxed some other structures of this formula and put them higher, and DFT didn't calculate them, so one may still be lower."]}, "run_times": {"this_property": ["HSE06 single point (10 atoms, 25 k-points): 14 s on 16 vCPUs (AMD EPYC).", "HSE06 DFPT permittivity and Born charges with their ground state (10 atoms, 25 k-points): 6.7 min on 16 vCPUs (AMD EPYC).", "HSE06 DFPT permittivity and Born charges with their ground state (10 atoms, 81 k-points): 15 min on 32 vCPUs (AMD EPYC).", "r²SCAN DFPT permittivity and Born charges with their ground state (10 atoms, 25 k-points): 74 s on 4 vCPUs (AMD EPYC).", "r²SCAN DFPT permittivity and Born charges with their ground state (10 atoms, 81 k-points): 83 s on 16 vCPUs (AMD EPYC).", "r²SCAN DFPT permittivity and Born charges with their ground state (10 atoms, 81 k-points, 200-point k-mesh for the density and further k-points of its own for the field's response): 48 s on 16 vCPUs (AMD EPYC).", "Together these used 11 vCPU-hours."]}}